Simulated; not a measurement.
{"material": "amorphous SiO₂/largely crystalline HfO₂ with an oxide layer of Po", "family": "dipole layers between amorphous silica and largely crystalline hafnia", "design": {"dopant": "Po", "codopant": null, "share": 50}, "added_cations_1e14_per_cm2": {"Po": 7.26}, "method": "Learned potentials made this structure. NEP89 quenched the two films, and PET-MAD relaxed them, and then, with every mass set to 25 u, melted the middle of the stack at 5000 K, held it at 3200 K for 4.5 ps, cooled it to 1400 K in 9 ps and then to 100 K, and relaxed it. r²SCAN at 500 eV (PAW, Γ point, dipole correction) then relaxed it for up to 12 steps, towards 0.12 eV/Å. Atoms tagged 0 stayed where the potentials put them, and those tagged 2 moved as one body. The undoped stacks' and crystalline oxides' values were calculated beforehand in the DFT code, with the same PAW files. A threshold shift is the vacuum step of a blank, which is the same stack with a layer of HfO₂, less this stack's.", "check_against_measurements": "This method missed its check: for six elements, differences between mean shifts were 0.32 V off, where 0.25 was allowed and predicting no change gives 0.44. That supports a large change's direction, and not its size. The other quantities are unchecked. No measured shift was compared for Po.", "limits": "There is no silicon channel, gate metal or fixed charge, and the layer was put at the interface by hand. The potentials have no explicit long-range electrostatics. PET-MAD's energies favour large dipoles more than r²SCAN's do, so it probably exaggerates differences between layers. The slab's free faces can set its gap. The melt's height is fixed by an assumed volume for each oxide, which the added thickness mostly repeats.", "note": "This is one small glass. Its step scatters from glass to glass by 0.6 to 1.2 V, depending on the layer, so only the mean of many is a prediction. A state's shares are as the DFT code divides it among the atoms, and another division would give other shares.", "zero_of_the_shifts": "The blank only adds HfO₂ to HfO₂, which should shift nothing, yet its vacuum step lies 0.26 ± 0.05 V from that of the stack with no layer, for an unknown cause. So the zero of these shifts is unsure by about that much, and those from the blank were mostly more negative than the measured ones.", "threshold_shift_of_all_cells_V": {"mean": -0.785, "standard_error": 0.059, "cells": 126, "mean_from_the_stack_with_no_layer": -0.517}, "r2SCAN": {"vacuum_step_hafnia_less_silica_eV": -0.456, "slab_gap_eV": 2.631, "highest_filled_state_shares": {"O": 0.95, "Si": 0.0, "Hf": 0.05, "Po": 0.01}, "lowest_empty_state_shares": {"O": 0.48, "Si": 0.02, "Hf": 0.01, "Po": 0.49}, "threshold_shift_V": -0.883, "largest_force_left_eV_per_angstrom": 0.844, "dopants": {"Po": {"effective_coordination_number": 3.97, "oxygen_bond_angstrom": 2.109, "share_of_its_oxygens_on_Si": 0.43, "share_of_its_oxygens_on_Hf": 0.46}}, "Si_O_Si_bridges": 42, "oxygens_on_one_Si": 13, "O_O_bonds": 0}, "structure_from_the_learned_potentials": {"cell_angstrom": [10.5, 10.5, 30.0], "elements": "O Si O O O O Si O O O Si O O O Si O O Si O Si O Si O O O Si O Si Si O Si Si O O O O Si O O O O O Si O O O O O Si Si Si Si O O O O O O O O Si O O Si Si Si O O Si O Si O Hf O O O Hf Hf Hf O O O Hf Hf O O O Hf Hf O O Hf O O O O Hf O O Hf Hf Hf O O O O O O Hf O Hf O O O O O Hf O Hf Hf O Hf O Hf O O O O O O Hf O Hf O O O O O Hf Hf O O O O Po Po O Po O Po O O O O O O O Po Po O Po O O Po O O O O", "tags": "101011110110010110111010100010111101110000100001001010100100000101101100222222211122122112121111122112221122211121212121212121212211221212111211111111111111111111111111", "positions_angstrom": [[5.366, 10.145, 13.07], [9.276, 6.598, 8.914], [5.145, 8.255, 11.142], [2.996, 5.014, 5.197], [7.663, 1.954, 11.567], [0.118, 7.363, 11.549], [1.035, 6.084, 14.608], [0.731, 9.719, 12.475], [1.563, 6.036, 6.928], [8.584, 6.466, 10.374], [0.057, 0.31, 11.314], [9.256, 2.443, 7.482], [2.486, 1.594, 8.921], [9.444, 5.011, 18.606], [8.118, 1.306, 7.371], [9.148, 0.098, 10.401], [2.4, 5.984, 15.457], [5.619, 5.34, 8.468], [3.746, 0.315, 11.201], [2.702, 0.291, 9.92], [10.2, 5.912, 15.478], [3.418, 9.474, 7.451], [7.205, 5.958, 20.706], [8.483, 7.932, 8.396], [1.24, 0.792, 17.139], [4.455, 5.193, 5.9], [5.246, 6.572, 5.538], [1.819, 4.564, 6.264], [5.097, 9.87, 11.495], [4.248, 5.209, 7.558], [10.095, 4.596, 12.615], [0.875, 3.307, 10.348], [7.693, 8.641, 15.402], [0.518, 1.907, 11.064], [0.328, 7.123, 8.86], [8.309, 8.24, 12.646], [1.207, 8.186, 12.402], [2.379, 3.75, 10.742], [0.644, 3.569, 8.769], [4.739, 2.2, 7.614], [10.146, 8.079, 6.486], [4.772, 8.794, 6.875], [9.026, 7.073, 11.816], [6.522, 4.073, 7.949], [7.016, 1.912, 6.337], [3.622, 9.763, 9.054], [6.17, 6.789, 7.996], [6.372, 10.404, 10.657], [5.922, 2.996, 6.858], [5.887, 7.631, 6.622], [7.668, 0.788, 10.321], [8.675, 8.676, 6.97], [9.395, 3.304, 13.27], [8.685, 10.321, 7.019], [1.228, 10.225, 10.2], [0.257, 4.085, 6.161], [2.465, 3.141, 6.786], [6.241, 3.923, 16.328], [2.119, 8.528, 7.304], [7.323, 1.287, 8.785], [10.026, 3.853, 7.615], [3.101, 0.407, 6.718], [5.366, 3.873, 5.598], [8.073, 1.451, 15.879], [0.922, 7.451, 7.367], [8.611, 1.947, 12.92], [7.706, 1.702, 14.263], [9.201, 5.213, 8.015], [3.551, 3.982, 11.814], [5.28, 5.487, 10.02], [3.167, 1.871, 7.466], [7.318, 8.254, 6.132], [9.663, 2.528, 23.273], [8.308, 9.532, 24.734], [3.057, 6.028, 24.744], [8.307, 6.027, 24.735], [9.675, 6.027, 23.267], [7.006, 4.275, 24.373], [9.675, 9.529, 23.265], [0.157, 0.681, 19.508], [0.96, 4.994, 13.392], [1.334, 9.644, 21.356], [1.761, 7.778, 24.374], [7.012, 7.778, 24.365], [1.279, 3.439, 19.285], [8.249, 0.792, 22.784], [5.858, 2.53, 24.802], [2.203, 2.114, 18.184], [8.425, 7.65, 20.55], [2.999, 4.27, 22.793], [4.725, 0.444, 18.417], [1.753, 0.78, 24.381], [10.324, 8.486, 16.356], [6.013, 4.511, 19.024], [1.142, 6.245, 18.014], [8.556, 2.794, 16.642], [4.807, 0.751, 20.411], [0.605, 2.528, 24.803], [5.528, 4.276, 22.989], [10.445, 9.964, 17.867], [5.433, 6.448, 19.46], [4.423, 6.028, 23.271], [0.279, 4.276, 22.99], [5.867, 6.033, 24.793], [8.566, 0.206, 18.369], [9.404, 7.999, 18.781], [3.012, 7.78, 22.789], [5.527, 0.782, 22.989], [4.411, 2.529, 23.28], [3.357, 3.147, 16.999], [1.249, 1.054, 21.097], [4.684, 5.868, 21.137], [5.868, 9.527, 24.795], [6.692, 8.014, 19.45], [5.538, 7.78, 22.977], [3.879, 7.828, 19.084], [7.006, 0.781, 24.372], [1.955, 6.416, 20.611], [4.422, 9.53, 23.273], [2.555, 8.27, 20.695], [3.049, 2.531, 24.762], [0.633, 5.247, 19.827], [8.25, 4.269, 22.785], [6.553, 4.102, 21.002], [0.616, 6.032, 24.798], [1.014, 7.615, 13.947], [3.057, 9.531, 24.745], [4.974, 8.794, 16.231], [0.279, 0.782, 22.99], [2.998, 0.792, 22.794], [7.762, 4.002, 18.075], [6.293, 3.991, 13.459], [1.754, 4.275, 24.38], [8.3, 2.53, 24.753], [2.871, 1.344, 19.922], [0.29, 7.779, 22.98], [6.672, 0.894, 16.431], [8.263, 7.78, 22.78], [8.674, 0.896, 20.335], [9.67, 6.634, 17.315], [9.084, 9.545, 21.136], [0.615, 9.525, 24.796], [5.085, 2.605, 21.187], [2.716, 8.048, 11.956], [7.44, 4.954, 14.962], [5.302, 2.281, 13.112], [9.997, 2.234, 21.265], [6.468, 9.942, 17.951], [6.712, 0.285, 20.038], [2.687, 7.619, 17.415], [4.221, 9.507, 21.188], [10.382, 4.385, 11.056], [8.971, 5.754, 12.806], [1.584, 8.877, 18.744], [4.187, 5.945, 17.536], [9.602, 0.715, 12.788], [9.766, 6.145, 21.106], [5.838, 8.371, 14.509], [3.75, 6.932, 10.517], [4.843, 3.079, 11.288], [4.165, 4.657, 15.94], [3.692, 5.585, 12.057], [7.824, 5.834, 16.96], [9.483, 9.227, 14.508], [3.449, 3.301, 13.33], [9.323, 0.379, 15.847], [5.867, 6.239, 14.888], [7.797, 2.908, 19.885]]}, "structure_after_r2SCAN": {"cell_angstrom": [10.5, 10.5, 30.0], "elements": "O Si O O O O Si O O O Si O O O Si O O Si O Si O Si O O O Si O Si Si O Si Si O O O O Si O O O O O Si O O O O O Si Si Si Si O O O O O O O O Si O O Si Si Si O O Si O Si O Hf O O O Hf Hf Hf O O O Hf Hf O O O Hf Hf O O Hf O O O O Hf O O Hf Hf Hf O O O O O O Hf O Hf O O O O O Hf O Hf Hf O Hf O Hf O O O O O O Hf O Hf O O O O O Hf Hf O O O O Po Po O Po O Po O O O O O O O Po Po O Po O O Po O O O O", "tags": "101011110110010110111010100010111101110000100001001010100100000101101100222222211122122112121111122112221122211121212121212121212211221212111211111111111111111111111111", "positions_angstrom": [[5.381, 10.446, 13.019], [9.276, 6.598, 8.914], [5.039, 8.297, 11.431], [2.996, 5.014, 5.197], [7.58, 1.954, 11.462], [-0.025, 7.384, 11.509], [0.641, 6.183, 14.641], [0.592, 9.748, 12.471], [1.563, 6.036, 6.928], [8.489, 6.482, 10.326], [-0.02, 0.343, 11.305], [9.256, 2.443, 7.482], [2.486, 1.594, 8.921], [9.0, 5.219, 18.578], [8.118, 1.306, 7.371], [9.092, 0.068, 10.401], [1.971, 6.13, 15.535], [5.619, 5.34, 8.468], [3.646, 0.276, 11.209], [2.651, 0.276, 9.903], [9.77, 6.058, 15.462], [3.418, 9.474, 7.451], [6.726, 6.267, 20.646], [8.483, 7.932, 8.396], [0.808, 1.002, 17.133], [4.455, 5.193, 5.9], [5.246, 6.572, 5.538], [1.819, 4.564, 6.264], [5.06, 9.967, 11.492], [4.248, 5.209, 7.558], [9.851, 4.635, 12.593], [0.811, 3.35, 10.375], [7.482, 8.691, 15.327], [0.482, 1.925, 11.045], [0.328, 7.123, 8.86], [8.208, 8.327, 12.598], [1.026, 8.198, 12.411], [2.284, 3.845, 10.856], [0.644, 3.569, 8.769], [4.739, 2.2, 7.614], [10.146, 8.079, 6.486], [4.772, 8.794, 6.875], [8.877, 7.132, 11.77], [6.522, 4.073, 7.949], [7.016, 1.912, 6.337], [3.622, 9.763, 9.054], [6.17, 6.789, 7.996], [6.326, 10.327, 10.561], [5.922, 2.996, 6.858], [5.887, 7.631, 6.622], [7.614, 0.768, 10.302], [8.675, 8.676, 6.97], [9.107, 3.373, 13.25], [8.685, 10.321, 7.019], [1.174, 10.235, 10.198], [0.257, 4.085, 6.161], [2.465, 3.141, 6.786], [5.835, 4.131, 16.36], [2.119, 8.528, 7.304], [7.323, 1.287, 8.785], [10.026, 3.853, 7.615], [3.101, 0.407, 6.718], [5.366, 3.873, 5.598], [7.716, 1.564, 15.825], [0.922, 7.451, 7.367], [8.411, 1.976, 12.86], [7.47, 1.663, 14.162], [9.201, 5.213, 8.015], [3.4, 3.941, 12.024], [5.246, 5.473, 10.017], [3.167, 1.871, 7.466], [7.318, 8.254, 6.132], [9.148, 2.808, 23.236], [7.794, 9.812, 24.696], [2.543, 6.308, 24.706], [7.793, 6.307, 24.698], [9.161, 6.307, 23.229], [6.492, 4.555, 24.335], [9.161, 9.809, 23.227], [-0.357, 0.932, 19.474], [0.659, 5.067, 13.448], [0.83, 9.904, 21.328], [1.246, 8.057, 24.336], [6.498, 8.058, 24.327], [0.847, 3.673, 19.232], [7.735, 1.072, 22.746], [5.344, 2.81, 24.764], [1.778, 2.337, 18.151], [7.945, 7.928, 20.503], [2.485, 4.55, 22.755], [4.274, 0.744, 18.386], [1.239, 1.06, 24.343], [10.064, 8.652, 16.32], [5.588, 4.807, 18.969], [0.682, 6.455, 18.015], [8.098, 2.981, 16.532], [4.324, 1.032, 20.397], [0.091, 2.808, 24.765], [5.014, 4.556, 22.951], [9.955, 10.21, 17.847], [4.96, 6.726, 19.403], [3.909, 6.308, 23.233], [-0.235, 4.556, 22.953], [5.353, 6.313, 24.756], [8.038, 0.457, 18.33], [8.902, 8.256, 18.689], [2.497, 8.06, 22.752], [5.013, 1.062, 22.951], [3.897, 2.809, 23.242], [2.949, 3.36, 16.952], [0.752, 1.308, 21.07], [4.243, 6.069, 21.072], [5.354, 9.807, 24.757], [6.222, 8.324, 19.33], [5.024, 8.06, 22.939], [3.387, 8.086, 19.07], [6.492, 1.061, 24.335], [1.482, 6.665, 20.566], [3.908, 9.81, 23.235], [2.057, 8.535, 20.683], [2.535, 2.811, 24.724], [0.167, 5.459, 19.852], [7.736, 4.549, 22.747], [6.023, 4.421, 20.988], [0.102, 6.312, 24.76], [0.662, 7.701, 13.953], [2.542, 9.811, 24.707], [4.697, 8.877, 16.162], [-0.235, 1.062, 22.952], [2.484, 1.072, 22.757], [7.314, 4.192, 18.069], [5.974, 3.845, 13.634], [1.24, 4.555, 24.342], [7.785, 2.81, 24.715], [2.384, 1.569, 19.905], [-0.224, 8.059, 22.943], [6.269, 1.024, 16.272], [7.748, 8.06, 22.742], [8.172, 1.173, 20.316], [9.225, 6.844, 17.288], [8.591, 9.815, 21.085], [0.101, 9.805, 24.759], [4.596, 2.887, 21.141], [2.548, 7.938, 12.073], [7.112, 5.024, 15.001], [4.891, 2.204, 13.611], [9.506, 2.516, 21.222], [6.009, 10.179, 17.968], [6.221, 0.535, 20.026], [2.151, 7.825, 17.456], [3.718, 9.782, 21.146], [10.249, 4.381, 11.057], [8.738, 5.806, 12.736], [1.087, 9.112, 18.73], [3.739, 6.175, 17.552], [9.511, 0.82, 12.775], [9.283, 6.437, 21.053], [5.602, 8.462, 14.48], [3.757, 6.895, 10.695], [4.587, 2.828, 11.678], [3.758, 4.925, 15.984], [3.755, 5.536, 12.179], [7.409, 6.017, 16.884], [9.234, 9.344, 14.494], [3.099, 3.413, 13.565], [8.958, 0.483, 15.878], [5.602, 6.4, 14.717], [7.281, 3.156, 19.864]]}, "run_times": ["melt and quench of 2 cells with the learned potential PET-MAD, 64 runs (168 atoms): 2,073 to 5,626 s each on 4 vCPUs (AMD EPYC, Intel Xeon).", "r²SCAN relaxation, 128 runs (168 atoms): 518 to 2,267 s each on 16 vCPUs (AMD EPYC, Intel Xeon).", "HSE06 single point, 4 runs (168 atoms): 678 to 897 s each on 16 vCPUs (AMD EPYC)."]}